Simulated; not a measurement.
{"formula": "Ba2YCu4O8", "space_group": "Cmmm", "property": "relaxed structure and ground state", "method": {"name": "vdW-DF-cx", "program": "VASP 6.6.1", "in_general": "The crystal is relaxed with density functional theory in VASP, a plane-wave PAW code, using vdW-DF-cx, a nonlocal van der Waals functional, with spin. DFT starts from a learned potential's guess (PET-MAD or PET-OMat) where that lies near the starting structure, and from the starting structure too where the guess goes far. A few collinear magnetic orders are tried wherever a moment survives, and the relaxation keeps the starting symmetry unless such an order lowers it. All this is at 0 K, for perfectly ordered crystals, without zero-point energy, spin–orbit coupling or a Hubbard U. VASP gives the energies, forces and stresses, and our own optimiser moves the atoms and the cell, with the stress corrected for the finite cutoff."}, "structure": {"cell": {"a": 3.872, "b": 26.849, "c": 3.826}, "sites": [["Ba", "4i", 0, 0.1357, 0], ["Y", "2a", 0, 0, 0], ["Cu", "4j", 0, 0.2871, 0.5], ["Cu", "4j", 0, 0.438, 0.5], ["O", "4i", 0, 0.4474, 0], ["O", "4j", 0, 0.0529, 0.5], ["O", "4j", 0, 0.2171, 0.5], ["O", "4j", 0, 0.3555, 0.5]], "relaxed_in": "vdW-DF-cx", "starting_structure": "a measured one from the Crystallography Open Database", "before_relaxation": {"space_group": "Cmmm", "cell": {"a": 3.871, "b": 27.231, "c": 3.84}, "sites": [["Ba", "4i", 0, 0.135, 0], ["Y", "2a", 0, 0, 0], ["Cu", "4j", 0, 0.287, 0.5], ["Cu", "4j", 0, 0.4386, 0.5], ["O", "4i", 0, 0.4475, 0], ["O", "4j", 0, 0.0521, 0.5], ["O", "4j", 0, 0.2182, 0.5], ["O", "4j", 0, 0.3544, 0.5]]}}, "values": {"volume_Å3_per_atom": 13.26, "density_g_per_cm3": 6.23, "formation_energy_eV_per_atom": -1.806, "band_gap_eV": 0.0, "magnetic_order": "none"}, "measured": ["Measured at 295 K: a = 3.871 Å, b = 27.231 Å and c = 3.840 Å (Lightfoot et al., Acta Crystallographica C, 1991; COD 1000031). The relaxed volume is 1.7% smaller. In the measured cell, the relaxed fractional coordinates put every atom within 0.03 Å of its measured place."], "notes_on_the_results": {"notes": ["Relaxed Ba₂YCu₄O₈: space group Cmmm, 15 atoms in the primitive cell, 13.26 Å³ per atom, 6.23 g/cm³", "Neighbours: Ba has 10 O at 2.73 to 2.95 Å. Y has 8 O (4 at 2.38 and 4 at 2.40 Å) [YO₈ cube]. Cu1 has 4 O (1 at 1.84, 1 at 1.88 and 2 at 1.94 Å) [CuO₄ square, angles 87 to 93°]. Cu2 has 5 O (2 at 1.93, 2 at 1.95 and 1 at 2.21 Å) [CuO₅ square pyramid]. O1 and O2 have 2 Cu at 1.93 to 1.95 Å (165 to 166° apart), 2 Y at 2.38 to 2.40 Å and 2 Ba at 2.93 to 2.95 Å. O3 has 3 Cu (1 at 1.88 and 2 at 1.94 Å) and 2 Ba at 2.90 Å. O4 has 2 Cu at 1.84 and 2.21 Å (180° apart) and 4 Ba at 2.73 Å. The shortest Cu–Cu distance is 2.78 Å, Y–Cu 3.19 Å, Ba–Cu 3.37 Å, Ba–Y 3.64 Å, Ba–Ba 3.83 Å and Y–Y 3.83 Å.", "Formation energy: −1.806 eV per atom, from bcc Ba (space group Im-3m), hcp Y (space group P6_3/mmc), fcc Cu (space group Fm-3m) and O₂ molecules.", "Magnetism: no moments. No lower state came from starting with parallel or opposed spins. The first, coarse run had moments, which died in the relaxation.", "Band gap (vdW-DF-cx): none, so it is a metal. The density of states at the Fermi level, averaged over about 0.1 eV, is 0.24 per eV per atom."]}, "run_times": {"this_calculation": ["VASP, vdW-DF-cx single point, 13 runs: from 49 s (15 atoms, 120 k-points, light settings) to 9.7 min (30 atoms, 60 k-points, spin-polarised, light settings) on 32 vCPUs, summing to 37 min.", "The learned potential PET-OMat, finite-difference Hessian to precondition DFT's relaxation, 3 runs (15 atoms): 10 to 12 s each on 4 vCPUs (AMD EPYC), summing to 33 s.", "VASP, vdW-DF-cx relaxation, 3 runs (15 atoms): from 5.0 min (240 k-points, 3 steps) to 12 min (112 k-points, spin-polarised, 4 steps) on 32 vCPUs, summing to 29 min.", "VASP, vdW-DF-cx single point with band energies (15 atoms, 200 k-points, bands at 129 k-points): 4.1 min on 32 vCPUs (Intel Xeon).", "Together these used 38 vCPU-hours."]}}